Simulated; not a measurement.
{"formula": "LaAsS3", "space_group": "Pna2_1", "property": "surface energy and band edges", "of": {"face": "(1 0 0)", "termination": "S, with S at 0.97 Å beneath it as cut"}, "method": {"name": "r²SCAN on a slab, with HSE06 for the band edges that are marked so", "program": "dft", "known_error": "In our tests on ten faces, ionisation energies were on average 0.4 eV off in HSE06 and 0.8 in r²SCAN, and up to 1.1 and 1.7 too low (MgO), and seven faces' affinities 0.3 and 0.4 eV off on average, and up to 0.9 and 1.2; the surface energy is untested."}, "notes": ["The cut isn't flat, but goes round some atoms.", "The cut breaks 12.6 La–S (2.94 to 3.37 Å) bonds per nm², for the two new faces together.", "The slab is bare and stoichiometric. A learned potential (PET-OMat) chose its cut and starting positions, from which r²SCAN relaxed it, with its middle held. A reconstruction may have been missed.", "The remaining notes are on the crystal's structure and ground state.", "The gap in r²SCAN is typically 20 to 30% too narrow, by our tests."], "caution": "The crystal's structure or ground state is in some doubt; see the notes after the results.", "values": {"surface_energy_J_per_m2": 0.51, "ionisation_energy_eV": 5.6, "electron_affinity_eV": 4.21, "ionisation_energy_hse06_eV": 5.83, "electron_affinity_hse06_eV": 4.04, "gap_at_face_eV": 1.39, "tensile_surface_stress_averaged_over_directions_N_per_m": 0.2, "outer_atoms_move_out_from_slab_middle_A": {"S": 0.1}}, "structure": {"cell": {"a": 7.515, "b": 6.637, "c": 9.602}, "sites": [["La", "4a", 0.1109, 0.0406, 0], ["As", "4a", 0.0415, 0.5381, 0.2138], ["S", "4a", 0.0327, 0.3591, 0.4955], ["S", "4a", 0.1695, 0.8214, 0.3019], ["S", "4a", 0.2017, 0.8502, 0.6826]], "relaxed_in": "r²SCAN", "starting_structure": "a calculated one from the Alexandria database", "slab": {"atoms": 60, "thickness_A": 22.5, "surface_cell": {"a": 6.64, "b": 9.6, "gamma": 90.0}}}, "ground_state": {"method": "r²SCAN", "program": "dft", "energy_above_hull_meV_per_atom": 39, "magnetic_order": "none"}, "notes_on_the_results": {"notes": ["Another cut of this face gives 0.48 J/m².", "The remaining notes are on the crystal's structure and ground state.", "Another structure of this formula, one built by analogy with a form of LaAsO₃, in space group P2_1/m, lies 33 meV per atom below the crystal."]}, "run_times": {"this_property": ["The learned potential PET-OMat, first guess at the structure, which DFT may not use (20 atoms): 13 s on 4 vCPUs (AMD EPYC).", "The learned potential PET-OMat, screening and relaxations of candidate slabs, 4 runs (at most 128 atoms): from 72 s (1 face) to 9.0 min (14 faces) on 16 vCPUs (AMD EPYC), summing to 14 min.", "r²SCAN single point, 22 runs: from 13 s (40 atoms, 6 k-points, cell with vacuum) to 9.0 min (120 atoms, 25 k-points, cell with vacuum) on 16 vCPUs (AMD EPYC), summing to 29 min.", "r²SCAN single point, 8 runs: from 21 s (20 atoms, 36 k-points) to 36 s (40 atoms, 4 k-points, cell with vacuum) on 4 vCPUs (AMD EPYC), summing to 4.0 min.", "r²SCAN single point (120 atoms, 40 k-points, cell with vacuum): 4.1 min on 32 vCPUs (AMD EPYC).", "r²SCAN relaxation in a fixed cell, 10 runs (cell with vacuum): from 29 s (40 atoms, 6 k-points, 7 steps) to 5.1 min (120 atoms, 4 k-points, 9 steps) on 16 vCPUs (AMD EPYC), summing to 15 min.", "r²SCAN single point with band energies, 5 runs (cell with vacuum): from 84 s (60 atoms, 12 k-points, bands at 14 k-points) to 7.7 min (120 atoms, 9 k-points, bands at 14 k-points) on 16 vCPUs (AMD EPYC), summing to 14 min.", "r²SCAN single point with band energies, 2 runs (20 atoms, bands at 1 k-point): 14 s (16 k-points) and 24 s (36 k-points) on 4 vCPUs (AMD EPYC).", "HSE06 single point with band energies (20 atoms, 36 k-points, bands at 1 k-point): 25 s on 32 vCPUs (AMD EPYC).", "HSE06 single point, 5 runs (cell with vacuum): from 53 s (40 atoms, 4 k-points) to 7.9 min (80 atoms, 4 k-points) on 16 vCPUs (AMD EPYC), summing to 13 min.", "Together these used 25 vCPU-hours.", "These runs were for 7 cuts of its faces together."]}}